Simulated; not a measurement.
{"formula": "KVHSe2O7", "space_group": "P2_1/m", "property": "dielectric response", "method": {"name": "r²SCAN+U (U = 1 eV on V) finite displacements for the vibrations and the Born charges, by forces and Berry phases, and HSE06 perturbation theory for the electronic permittivity, at 0 K, in its magnetic order", "program": "dft", "known_error": "In our tests of this method on magnetic insulators in which HSE06 gave a value, most of them with a U, the electronic permittivity was typically 5% from the measured one (12 crystals, whose mean errors reached 10%), and the static one typically 7% (15, many measured at room temperature, whose mean errors reached 21%), but no tested crystal was molecular or hydrogen-bonded."}, "notes": ["Perturbation theory here doesn't take r²SCAN with spin, so the electronic permittivity is HSE06's, on the same structure.", "The indices and the reflectance, at normal incidence, hold well below the gap and above the vibrations, and the polarisability is by Clausius and Mossotti's relation. A single permittivity is a mean over directions, and the single index and the reflectance follow from the mean electronic permittivity. The principal indices are listed lowest first, and the birefringence is their spread.", "Tensors have x along a and y in the plane of a and b, and a Born tensor is that of the atom at its site's listed position, with a row for each direction of the field. An element's sites are numbered in the structure's order.", "The listed frequencies are harmonic, at Γ and transverse, with each degenerate set given once, and a negative one is imaginary. Stability away from Γ wasn't calculated.", "The remaining notes are on the crystal's structure and ground state.", "r²SCAN+U can choose the wrong magnetic order, or give one to a crystal that really has none.", "A U can give moments to a compound with one d electron that really has none, as it does the metal SrVO₃, and VO₂, whose ions really pair."], "caution": "Some of these results are doubtful; see the notes after them.", "structure": {"cell": {"a": 4.08, "b": 10.468, "c": 7.846, "beta": 96.7}, "sites": [["K", "2e", 0.4018, 0.25, 0.9445], ["V", "2e", 0.5538, 0.25, 0.4425], ["H", "2a", 0, 0, 0], ["Se", "4f", 0.2058, 0.5109, 0.3098], ["O", "2e", 0.9527, 0.25, 0.4527], ["O", "4f", 0.114, 0.5739, 0.1082], ["O", "4f", 0.4274, 0.1205, 0.2606], ["O", "4f", 0.4879, 0.1169, 0.6193]], "relaxed_in": "r²SCAN+U (U = 1 eV on V)", "starting_structure": "a calculated one from the Materials Project"}, "values": {"static_permittivity": null, "electronic_permittivity": 3.17, "ionic_permittivity": null, "refractive_index": 1.78, "principal_refractive_indices": [1.652, 1.831, 1.85], "birefringence": 0.198, "reflectance_below_the_gap": 0.079, "electronic_polarisability_Å3_per_formula_unit": 16.7, "static_permittivity_tensor": null, "electronic_permittivity_tensor": [[2.99, 0, 0.31], [0, 3.42, 0], [0.31, 0, 3.1]], "born_charges_e": [{"site": "K", "mean": 1.25, "tensor": [[1.1, 0, -0.08], [0, 1.31, 0], [-0.05, 0, 1.34]]}, {"site": "V", "mean": 3.92, "tensor": [[3.97, 0, 0.77], [0, 4.92, 0], [0.11, 0, 2.89]]}, {"site": "H", "mean": 1.31, "tensor": [[0.66, -0.71, 0.91], [-0.09, 0.58, -0.56], [0.96, -1.96, 2.69]]}, {"site": "Se", "mean": 2.91, "tensor": [[2.3, -0.22, 0.55], [-0.01, 3.45, 0.36], [0.89, -0.36, 2.98]]}, {"site": "O1", "mean": -1.66, "tensor": [[-3.23, 0, -0.14], [0, -1.11, 0], [-0.15, 0, -0.64]]}, {"site": "O2", "mean": -1.8, "tensor": [[-0.98, -0.1, -0.98], [-0.02, -1.12, 0.14], [-0.48, -0.29, -3.3]]}, {"site": "O3", "mean": -1.74, "tensor": [[-1.23, -0.62, -0.13], [-1.1, -2.75, -0.33], [-0.24, -0.53, -1.25]]}, {"site": "O4", "mean": -1.78, "tensor": [[-1.33, 0.32, -0.18], [0.64, -2.44, 1.03], [-0.61, 0.83, -1.57]]}], "infrared_active_frequencies_cm-1": [-600, -558, 77, 83, 103, 123, 127, 141, 153, 176, 198, 201, 233, 233, 248, 249, 270, 338, 347, 379, 415, 476, 493, 501, 565, 666, 781, 781, 808, 896, 897, 971, 1085, 1088, 1483, 1486], "permittivity_that_each_adds": null, "other_optical_frequencies_cm-1": [75, 77, 104, 115, 115, 124, 136, 142, 157, 167, 186, 202, 203, 236, 264, 274, 298, 317, 364, 386, 451, 472, 525, 527, 575, 591, 683, 700, 761, 787, 851, 855, 898], "highest_polar_longitudinal_frequency_cm-1": 1488}, "ground_state": {"method": "r²SCAN+U", "program": "dft", "energy_above_hull_meV_per_atom": 0, "magnetic_order": "antiferromagnetic"}, "notes_on_the_results": {"notes": ["The static permittivity is too unsure to count as a result. A vibration at Γ is imaginary, at 600i cm⁻¹, so in r²SCAN+U the crystal would distort, unless zero-point motion or heat holds it. The ions' response holds only at a minimum. Moving the atoms along the vibration at 600i cm⁻¹ would lower the space group to P2_1. From the electrons and the real vibrations alone, the static permittivity would be 8.82 along b, and from 4.34 to 8.80 in the plane of a and c, with a mean of 7.32. That leaves out a polar vibration that came out imaginary or at zero, so a real crystal's value may be far higher for a field along that vibration's dipole.", "The lowest optical vibration's kinetic energy is 61% H, 28% O and 11% Se, and the highest one's 95% H.", "By site, the lowest vibration's kinetic energy is 61% H, 14% O2 and 11% Se.", "A proton lies in a short hydrogen bond, which harmonic vibrations describe poorly.", "The structure's symmetry forbids piezoelectricity.", "For comparison, the crystal was relaxed again and calculated wholly in PBEsol, with a U of 2.4 eV on V. Its volume there is 1.4% smaller. Its gap on the k-mesh is then 2.00 eV. That gives a mean electronic permittivity of 3.64 and no firm static one, with the lowest vibration at 295i cm⁻¹. That relaxation, and any run in PBEsol with phonons or Berry phases, count in this record's times, but not in its values."]}, "run_times": {"this_property": ["r²SCAN+U finite-difference Γ-point phonons with their ground state (24 atoms, 48 k-points, spin-polarised): 18 min on 16 vCPUs (AMD EPYC).", "r²SCAN+U single point with Berry-phase polarisation, 40 runs (24 atoms, 84 k-points, spin-polarised): 24 to 55 s each on 16 vCPUs (AMD EPYC), summing to 23 min.", "HSE06 single point (24 atoms, 20 k-points, spin-polarised): 8.0 min on 16 vCPUs (AMD EPYC).", "HSE06 DFPT permittivity and Born charges with their ground state (24 atoms, 20 k-points, further k-points of its own for the field's response, spin-polarised): 6.0 min on 32 vCPUs (AMD EPYC).", "PBEsol+U single point, 4 runs (24 atoms, spin-polarised): from 10 s (20 k-points, light settings) to 26 s (36 k-points) on 4 vCPUs (AMD EPYC), summing to 74 s.", "PBEsol+U single point (24 atoms, 120 k-points, spin-polarised): 28 s on 16 vCPUs (AMD EPYC).", "PBEsol+U search for the lowest filling of the orbitals, 2 runs (24 atoms, 8 k-points, spin-polarised, light settings): 13 to 18 s each on 4 vCPUs (AMD EPYC).", "PBEsol+U relaxation (24 atoms, 36 k-points, spin-polarised, 8 steps): 35 s on 16 vCPUs (AMD EPYC).", "PBEsol+U single point with band energies, 2 runs (24 atoms, 120 k-points, spin-polarised): 25 s (bands at 21 k-points) and 47 s (bands at 83 k-points) on 16 vCPUs (AMD EPYC).", "PBEsol+U DFPT Γ-point phonons, permittivity and Born charges with their ground state (24 atoms, 48 k-points, further k-points of its own for the field's response, spin-polarised): 3.2 min on 16 vCPUs (AMD EPYC).", "Together these used 18 vCPU-hours."]}}